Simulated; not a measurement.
{"material": "amorphous La₂O₃", "defect": "electrons trapped by the film itself, singly and as a closed-shell pair", "method": "These results are calculated by density functional theory, in the hybrid HSE06 unless a key names another functional. The film is modelled by 6 periodic cells, with no surface, which were chosen from 9 for a low energy and a wide gap. First the learned potential PET-MAD-S 1.6 quenched them from the melt at about 400 K/ps, with springs to keep hot anions from pairing. r²SCAN then aged each by keeping whichever of over 100 local disturbances lowered it, and r²SCAN+rVV10 relaxed it to zero stress. Plain r²SCAN then relaxed its atoms once more. Each site is one cell, with the deepest trap that was found in it at each charge. A pair can lie elsewhere than a single carrier, or switch several bonds, so U needn't be one trap's. Our plane-wave PAW DFT code relaxed each charge at fixed volume and spin, first in r²SCAN (500 eV) from distorted starts and from the neighbouring charges' structures, and then in HSE06 (450 eV) from the best of those, at Γ. Spin–orbit coupling and zero-point motion are left out. Charged cells have Kumagai and Oba's correction, and vertical levels that of Gake et al., both in our own code, with the film's dielectric constants from perturbation theory in r²SCAN, at Γ in one to three of its cells.", "known_error": "In our tests, mostly on vacancies, H and main-group guests in oxides and nitrides, a site's thermodynamic level in HSE06 moved by 0.05 eV in VASP at the same structures (root mean square), by 0.2 in a cell four times as large, and by 0.2 with 60% more starts, which moved a mean of six sites by 0.1. Most hardly moved, and a few by 1 eV or more. Those starts moved HSE06's vertical levels by 0.4 eV, and formation energies in both HSE06 and r²SCAN by 0.2, apart from two sites in Si₃N₄. Where we compared them, HSE06's gaps of such cells lay from about 1.5 eV under measured ones (SiO₂ and AlN) to about 1 over (Nb₂O₅), so whether a level near an edge is in a real film's gap isn't settled.", "check_against_measurements": "In HSE06, eleven vertical levels in amorphous oxides were 0.9 eV from measured absorption, photoemission and detrapping energies (root mean square), which misses our bar of 0.6, though an absorption also has the attraction that these leave out. The error in a change was 1.2 eV, against 2.1 for predicting none. HSE06's thermodynamic levels in two silicate glasses failed against redox potentials in melts: under 80% of pairs were in order, and changes were worse than predicting none. A melt compensates each charge and these cells don't, and the errors follow the defect's charge, by about 1 eV for each unit.", "definitions": "A level is the Fermi level at which two relaxed charges are equal in energy, whatever barrier lies between them. A vertical level keeps the atoms of its first charge, and has no attraction between electron and hole. Each method's edges are its own highest filled and lowest empty levels of the same cell with nothing added. They can be tail states, and they and the film's own traps can lie on the miscoordinated atoms that a fast quench leaves. U is the level at which a charge gains an electron less that at which it loses one. A carrier counts as spread if under about half of it lies in a sphere of 15 atoms' volume. So small a cell can't hold a shallow, hydrogen-like state. A state with no unpaired electron is spin-restricted. Each method has its own state of each charge, which is the lowest that it found, except that one with a spread carrier has to be 0.7 eV lower to count. Charges that weren't tried can be lower, as the film itself can trap further carriers. A bond is any contact within 0.45 Å of the covalent radii's sum that no third atom bridges at over 80°. An atom's spin or share is that in its Voronoi cell.", "charges_tried": ["0", "−1", "−2"], "site": "4 of 6", "the_host_cells_atoms_by_number_of_bonds_in_r2scan": {"La": {"5": 1, "6": 29, "7": 12}, "O": {"3": 2, "4": 48, "5": 13}}, "structure_before_relaxing_made_from_the_r2scan_host": {"lattice_angstrom": [[11.757, 0.444, 0.135], [0.454, 12.668, -0.64], [0.139, -0.635, 12.331]], "positions_angstrom": {"La1": [8.71, 5.43, 1.19], "La2": [9.55, 11.95, 7.87], "La3": [7.86, 2.36, 2.75], "La4": [1.95, 3.36, 6.98], "La5": [11.93, 8.4, 2.04], "La6": [4.25, 1.99, 0.21], "La7": [7.84, 1.66, 11.31], "La8": [10.74, 0.7, 5.07], "La9": [5.92, 7.7, 11.26], "La10": [7.96, 8.59, 8.49], "La11": [1.58, 0.22, 9.69], "La12": [5.89, 8.88, 5.01], "La13": [4.77, 3.44, 4.09], "La14": [8.48, 4.96, 9.33], "La15": [11.64, 6.86, 7.69], "La16": [9.58, 9.23, 5.08], "La17": [0.75, 4.05, 10.49], "La18": [1.77, 1.39, 3.23], "La19": [6.97, 2.6, 7.31], "La20": [8.02, 5.66, 5.15], "La21": [7.64, 12.29, 4.85], "La22": [10.27, 7.35, 11.23], "La23": [2.16, 4.77, 1.53], "La24": [5.25, -0.96, 9.1], "La25": [11.74, 10.65, 10.45], "La26": [5.3, 6.48, 2.18], "La27": [1.14, 10.42, 6.13], "La28": [3.4, 10.69, 11.77], "La29": [4.45, 4.34, 10.56], "La30": [5.99, 12.09, 1.92], "La31": [3.02, 10.23, 2.89], "La32": [3.41, 8.79, 8.27], "La33": [8.03, 10.83, 11.3], "La34": [2.44, 7.03, 4.78], "La35": [10.4, 11.67, 1.53], "La36": [8.1, 8.89, 1.88], "La37": [10.56, 2.59, 7.92], "La38": [-0.41, 4.47, 4.18], "La39": [3.42, 0.09, 6.18], "La40": [2.16, 7.85, -0.99], "La41": [11.33, 1.46, 12.9], "La42": [5.42, 6.02, 7.64], "O43": [1.22, 5.28, 5.9], "O44": [2.26, 9.37, 10.19], "O45": [12.27, 3.6, 2.28], "O46": [11.42, 0.79, 2.72], "O47": [8.13, 8.54, 11.21], "O48": [9.83, 7.42, 1.35], "O49": [8.14, 11.16, 1.25], "O50": [3.04, 2.19, 5.17], "O51": [7.15, 7.37, 3.6], "O52": [9.23, 4.46, 3.45], "O53": [9.61, 6.99, 8.87], "O54": [2.68, 3.68, -0.59], "O55": [0.21, 11.49, 8.22], "O56": [11.57, 2.82, 5.55], "O57": [4.14, 5.89, 12.44], "O58": [7.67, 10.12, 3.98], "O59": [8.8, 4.18, 7.06], "O60": [11.78, 2.26, 10.63], "O61": [3.45, 11.12, 7.32], "O62": [9.78, 4.99, 11.3], "O63": [6.14, 4.03, 8.84], "O64": [3.19, -0.22, 2.12], "O65": [0.87, 6.11, 3.08], "O66": [4.05, 6.95, 9.64], "O67": [11.14, 9.86, 0.01], "O68": [1.39, 9.01, 4.0], "O69": [4.2, 7.62, 6.37], "O70": [7.09, 7.39, 6.56], "O71": [13.69, 14.31, 7.12], "O72": [5.5, 10.52, 0.1], "O73": [5.76, 9.51, 9.17], "O74": [6.49, 4.34, 2.66], "O75": [6.12, 1.35, 4.09], "O76": [7.22, -0.28, 10.12], "O77": [0.99, 5.61, 12.44], "O78": [6.4, 1.03, 0.96], "O79": [5.87, 2.76, 11.55], "O80": [8.88, 1.02, 6.71], "O81": [3.78, -0.25, 10.81], "O82": [12.29, 7.08, 9.96], "O83": [5.61, 0.5, 7.2], "O84": [6.84, 6.63, 9.42], "O85": [1.34, 8.31, 6.98], "O86": [6.98, 7.05, 0.62], "O87": [3.42, 2.74, 2.22], "O88": [8.81, 0.43, 3.86], "O89": [9.71, -0.54, 12.38], "O90": [10.12, 6.95, 5.48], "O91": [10.69, 11.2, 5.74], "O92": [6.01, 4.39, 5.95], "O93": [0.95, -0.69, 11.87], "O94": [3.63, 5.39, 3.43], "O95": [8.66, 2.35, 9.26], "O96": [4.29, 8.31, 3.43], "O97": [7.96, 10.53, 6.83], "O98": [9.0, 3.03, 0.78], "O99": [5.02, 11.23, 4.12], "O100": [2.27, 9.46, 0.83], "O101": [10.22, 9.7, 2.94], "O102": [9.67, 10.15, 9.38], "O103": [11.62, 4.51, 8.41], "O104": [2.73, 4.11, 9.02], "O105": [1.92, 11.98, 4.32]}}, "gap_in_hse06_ev": 4.81, "gap_in_r2scan_ev": 3.78, "levels": [{"charges": "0/−1", "above_valence_edge_in_hse06_ev": 4.21, "below_conduction_edge_in_hse06_ev": 0.6, "above_valence_edge_in_r2scan_ev": 3.4}, {"charges": "−1/−2", "above_valence_edge_in_hse06_ev": 4.48, "below_conduction_edge_in_hse06_ev": 0.33, "above_valence_edge_in_r2scan_ev": 3.8}, {"charges": "0/−2", "above_valence_edge_in_hse06_ev": 4.35, "below_conduction_edge_in_hse06_ev": 0.46, "above_valence_edge_in_r2scan_ev": 3.6}], "vertical_levels": [{"from_charge": "−1", "to_charge": "0", "above_valence_edge_in_hse06_ev": 3.16, "below_conduction_edge_in_hse06_ev": 1.66}, {"from_charge": "−2", "to_charge": "−1", "above_valence_edge_in_hse06_ev": 3.85, "below_conduction_edge_in_hse06_ev": 0.96}], "u_by_charge_in_hse06_ev": {"−1": 0.27}, "states_in_hse06": [{"charge": "0", "unpaired_electrons": 0, "lowest_of_the_charges_tried_at_fermi_levels": "below 4.21 eV", "unpaired_electrons_tried_in_either_method": [0], "starts": {"HSE06": 1, "r²SCAN": 4}, "largest_force_ev_per_angstrom": 0.021, "relaxed_positions_of_atoms_that_moved_over_0.15_angstrom": {"La37": [10.43, 2.71, 7.8], "O60": [11.86, 2.29, 10.78], "O71": [13.93, 14.3, 7.16], "O97": [8.13, 10.48, 6.8]}}, {"charge": "−1", "unpaired_electrons": 1, "carriers": "bound", "lowest_of_the_charges_tried_at_fermi_levels": "above 4.21 eV and below 4.48 eV", "correction_included_in_hse06_ev": 0.06, "atoms_with_most_spin": [{"atom": "La16", "spin": 0.24, "bonds": "O at 2.31, O at 2.38, O at 2.39, O at 2.43, O at 2.85 Å"}, {"atom": "La15", "spin": 0.15, "bonds": "O at 2.34, O at 2.35, O at 2.44, O at 2.44, O at 2.53, O at 2.94 Å"}], "other_minima": [{"uncorrected_energy_over_this_in_hse06_ev": 0.06, "unpaired_electrons": 1}, {"uncorrected_energy_over_this_in_hse06_ev": 0.21, "unpaired_electrons": 1}], "unpaired_electrons_tried_in_either_method": [1], "starts": {"HSE06": 6, "r²SCAN": 14}, "largest_force_ev_per_angstrom": 0.009, "relaxed_positions_of_atoms_that_moved_over_0.15_angstrom": {"La37": [10.42, 2.7, 7.81], "O71": [13.87, 14.3, 7.16], "O85": [1.51, 8.24, 6.97], "O90": [10.07, 6.84, 5.28], "O91": [10.65, 11.29, 5.59], "O102": [9.61, 10.24, 9.53]}}, {"charge": "−2", "unpaired_electrons": 0, "carriers": "bound", "lowest_of_the_charges_tried_at_fermi_levels": "above 4.48 eV", "correction_included_in_hse06_ev": 0.24, "trapped_pairs": [{"what": "a pair of electrons", "mainly_on": [{"atom": "La4", "share": 0.13, "bonds": "O at 2.27, O at 2.35, O at 2.35, O at 2.48, O at 2.80, O at 3.03 Å"}, {"atom": "La24", "share": 0.1, "bonds": "O at 2.32, O at 2.33, O at 2.35, O at 2.40, O at 2.63 Å"}]}], "unpaired_electrons_tried_in_either_method": [0], "starts": {"HSE06": 1, "r²SCAN": 17}, "largest_force_ev_per_angstrom": 0.014, "relaxed_positions_of_atoms_that_moved_over_0.15_angstrom": {"La4": [1.94, 3.29, 7.14], "La14": [8.53, 5.06, 9.22], "La16": [9.77, 9.23, 5.13], "La17": [0.53, 4.07, 10.57], "La19": [6.81, 2.6, 7.38], "La24": [5.15, -0.71, 9.18], "La29": [4.35, 4.22, 10.43], "La37": [10.41, 2.71, 7.7], "La39": [3.61, 0.09, 6.14], "O46": [11.52, 0.65, 2.75], "O53": [9.63, 7.13, 8.82], "O56": [11.47, 2.84, 5.43], "O57": [4.24, 5.9, 12.32], "O58": [7.79, 9.98, 4.08], "O59": [8.68, 4.23, 6.97], "O60": [11.83, 2.26, 10.92], "O63": [6.22, 4.17, 8.88], "O71": [13.11, 14.5, 7.26], "O73": [5.72, 9.67, 8.94], "O81": [3.7, -0.32, 10.99], "O82": [12.19, 7.26, 10.04], "O83": [5.86, 0.23, 7.09], "O91": [10.83, 11.3, 5.68], "O97": [8.38, 10.4, 6.77], "O100": [2.19, 9.34, 0.87], "O103": [11.34, 4.61, 8.51], "O104": [2.39, 4.38, 9.17]}}]}